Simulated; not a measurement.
{"material": "amorphous Hf₆₂Mg₁₇Zr₁₅Si₆ oxynitride with 11% N", "nominal_atomic_percent": {"Hf": 22.67, "Mg": 6.22, "N": 6.98, "O": 56.45, "Si": 2.19, "Zr": 5.49}, "how_its_cells_were_made": "The learned potential PET-MAD-S 1.6 cooled 6 melts of about 99 atoms (starting temperature 4100 to 4500 K) at 89 to 270 K/ps, with its pressure corrected to DFT's, to 45% of their starting temperature, and then to 300 K in a few ps. VASP, in r²SCAN+rVV10 without spin, then relaxed each glass's atoms and volume at 0 K. Springs kept the hot anions from pairing. So fast a quench leaves more disorder than a real glass has, and the composition may really crystallise or unmix.", "cells": 6, "density": {"method": "The volume that VASP's r²SCAN+rVV10 gave after the learned potential's quench.", "known_error": "It was 4% from the measured density (root mean square) in 45 oxide glasses and dense films.", "g_per_cm3": 7.65}, "thermal_conductivity": {"method": "Calculated by the harmonic theory of Allen and Feldman, in r²SCAN+rVV10 without spin, by our plane-wave PAW DFT code. That relaxed each cell's atoms again at its volume, to 0.003 eV/Å, and found its force constants by perturbation theory, at 500 eV and Γ. They were interpolated to 4×4×4 wavevectors, with the long-ranged forces of the Born charges. A mode's diffusivity sums its couplings to the others by the heat flux, and we gave that sum's delta function a Gaussian's standard deviation of 1.1 to 1.2 meV, which is four spacings of the lower half of the modes. The modes have Bose–Einstein statistics, and the structure is frozen at every temperature. Anharmonicity, the long free paths of sound waves, any electrons' heat and a film's interfaces are left out.", "known_error": "It usually reads low, and it failed its check on films. For about 55 bulk oxide glasses at room temperature, it gave a median 0.8 of the measured value, and 0.65 to 1.1 for eight in ten. About a quarter of those were measured as diffusivities, which we multiplied by our own heat capacities. For 19 oxide and nitride films the median was 0.8 too, but that range was 0.5 to 1.6, and it predicted the changes between one laboratory's films no better than assuming none. In–Zn and In–Ga–Zn oxides read 0.45 to 0.75, and no oxide of Hf or Zr could be checked. Other temperatures are nearly unchecked, and the cold values can be much lower still, as Si₃N₄'s was at 100 K.", "numerical_tests": "In tests on three to fourteen oxide cells each, other k-points, a higher cutoff or HSE06 moved the value at 300 K by under 2%. Twice the atoms moved Al₂O₃'s by 2%, and SiO₂'s by −1 ± 8%. VASP's force constants, with our own sum, agreed within 3% in two cells.", "cautions": ["Some of these results are doubtful; see the notes after them."], "at_300_k_w_per_m_k": 0.797, "its_standard_error_over_the_cells": 0.02, "by_cell_at_300_k_w_per_m_k": {"1": 0.784, "2": 0.771, "3": 0.857, "4": 0.84, "5": 0.802, "6": 0.728}, "thermal_diffusivity_at_300_k_mm2_per_s": 0.322, "by_temperature_w_per_m_k": {"100 K": 0.386, "150 K": 0.538, "200 K": 0.653, "250 K": 0.737, "300 K": 0.797, "400 K": 0.873, "500 K": 0.915, "600 K": 0.94}, "notes_on_the_results": {"cautions": ["In cells 1 and 3, some interpolated modes away from Γ are imaginary, and are left out."]}}, "minimum_thermal_conductivity": {"method": "Cahill and Pohl's formula, for comparison, with the speeds of sound from Voigt's averages of VASP's r²SCAN+rVV10 elastic constants. For those a learned potential proposed how the ions follow a strain.", "known_error": "For about 75 oxides and nitrides, the value at 300 K was a median 1.0 times the measured one, and 0.7 to 1.6 for eight in ten. Such cells' Young's moduli average about a fifth under the measured ones, so the speeds are probably a tenth low.", "longitudinal_and_transverse_speeds_km_per_s": [4.86, 2.61], "at_300_k_w_per_m_k": 0.94, "at_high_temperature_w_per_m_k": 1.0}, "thermodynamics": {"method": "Our harmonic sums over the same r²SCAN+rVV10 modes of our DFT code, at constant volume.", "known_error": "They weren't checked against measurements. They leave out anharmonicity, expansion, the glass transition and the configurational entropy.", "heat_capacity_j_per_g_k": {"100 K": 0.131, "150 K": 0.199, "200 K": 0.253, "250 K": 0.293, "300 K": 0.323, "400 K": 0.361, "500 K": 0.384, "600 K": 0.397}, "vibrational_entropy_at_300_k_j_per_k_and_mole_of_atoms": 19.5, "zero_point_energy_mev_per_atom": 70.2}, "vibrations": {"method": "Our sums over the same harmonic r²SCAN+rVV10 modes and Allen–Feldman diffusivities of our DFT code, with the cells pooled. A participation ratio is 1 where all atoms share a mode's energy equally.", "known_error": "They weren't checked against measurements. In four cells of various glasses, VASP's wavenumbers agreed within about 5 cm⁻¹ (root mean square). So small a cell describes the lowest band poorly, and overstates a localised mode's participation ratio.", "columns": ["per cent of the modes", "their mean diffusivity in mm²/s", "per cent of the conductivity at 300 K", "their mean participation ratio at Γ", "per cent of the infrared intensity at Γ, by the Born charges of every cell"], "by_wavenumber_per_cm": {"0 to 100": [9.1, 0.549, 20.5, 0.21, 0.9], "100 to 200": [17.8, 0.346, 24.6, 0.29, 4.5], "200 to 300": [15.4, 0.276, 15.8, 0.36, 15.7], "300 to 400": [14.5, 0.287, 13.7, 0.34, 22.9], "400 to 500": [14.1, 0.285, 11.5, 0.33, 22.0], "500 to 600": [11.8, 0.258, 7.4, 0.29, 16.2], "600 to 700": [7.3, 0.269, 3.9, 0.25, 7.4], "700 to 800": [5.6, 0.247, 2.2, 0.19, 4.4], "800 to 900": [2.6, 0.101, 0.3, 0.08, 2.6], "900 to 1000": [1.3, 0.051, 0.1, 0.04, 2.2], "1000 to 1100": [0.4, 0.053, 0.0, 0.03, 1.2]}}, "dielectric_response": {"method": "Perturbation theory in r²SCAN+rVV10 by our DFT code, on a shifted 2×2×2 mesh, with the ions' part from the harmonic modes at Γ. One soft mode can dominate that part in a cell, so these are medians over every cell.", "known_error": "These weren't themselves checked against measurements. In 356 oxide cells both constants were a median 2% above those of a method in VASP, whose static constant erred by about 25% against measured oxides. That one was 1.6 to 1.8 times too high for five of nine films with much La or Zr, and only 0.4 to 0.6 of the four highest measured constants, those of Nb₂O₅, SrTa₂O₆, LaLuO₃ and a bismuth borate.", "electronic_dielectric_constant": 4.35, "static_dielectric_constant": 20.3, "mean_born_charges_e": {"Hf": 4.86, "Mg": 2.17, "N": -2.93, "O": -2.44, "Si": 3.49, "Zr": 4.89}}, "notes_on_the_results": {"remarks": ["1 of the 6 melts showed Bragg peaks at first, and ended amorphous only when cooled again, faster."]}, "run_times": ["r²SCAN+rVV10 relaxation, perturbation theory with a field and Allen–Feldman sums in our DFT code, 6 runs (96 to 104 atoms): 665 to 882 s each on 16 vCPUs (AMD EPYC)."]}